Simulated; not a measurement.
{"formula": "YNbO4", "space_group": "P2/c", "property": "lattice thermal conductivity", "of": {"temperature_K": 300}, "method": {"name": "the phonons' Boltzmann equation with three-phonon, four-phonon and isotope scattering, and wave-like tunnelling between branches, on forces from r²SCAN", "program": "The DFT code, phono3py 4.13 and FourPhonon 1.3, with our own scripts for the force constants", "known_error": "In our test of r²SCAN near 300 K on 44 crystals that are bonded in three dimensions, it lay typically 13% above single crystals' measured values and 50% above polycrystals', and one in ten was off by a factor of 2."}, "notes": ["The crystal is taken as perfectly ordered, and any mixing of its elements on one kind of site, as in a solid solution, would usually lower the conductivity, and greatly if their masses differ widely.", "The conductivity is a mean over directions, for the perfect lattice as it is at 0 K, whether or not that survives to this temperature.", "The force constants were fitted to the forces in 118 randomly displaced supercells, with Born charges found by perturbation theory with r²SCAN.", "The strongest bonds set the cubic forces' share, which says little of a loosely held atom.", "The carriers' medians are weighted by the heat that each mode carries, and that of the free path needn't be the product of the other two. These medians follow whichever modes still carry the heat, so more scattering can raise them.", "Branches are counted from the lowest at each wavevector.", "The phonons' mesh has 729 wavevectors, and a listed mode's share of the heat is that of all its equivalent wavevectors together. The modes nearest Γ also stand for the longer waves that the mesh misses, so their shares, and those of the lowest frequencies, depend on the mesh.", "Tunnelling between branches is in the conductivity, and is left out of the shares of the heat and of the medians.", "An element's sites are numbered in the order in which the structure lists them.", "Wavevectors q are in the reciprocal axes of the conventional cell.", "The remaining notes are on the crystal's structure and ground state.", "In a wide-gap oxide of Ti, V, Nb, Ta, Mo or W, the gap in r²SCAN is typically 0 to 15% below the measured edge of absorption, by our tests."], "values": {"conductivity_W_per_m_K": 6.7, "conductivity_by_axis_W_per_m_K": {"a": 7.1, "b": 5.5, "c": 7.3}, "principal_conductivities_W_per_m_K": [5.5, 6.8, 7.7], "isotopically_pure_conductivity_W_per_m_K": 6.7, "conductivity_in_100_nm_grains_W_per_m_K": 4.9, "conductivity_by_axis_within_one_100_nm_grain_W_per_m_K": {"a": 5.0, "b": 4.2, "c": 5.5}, "frequency_below_which_heat_is_carried_in_100_nm_grains_cm-1": {"50%": 105, "90%": 337}, "percent_of_heat_by_the_lowest_three_branches_in_100_nm_grains": 62, "lattice_thermal_diffusivity_mm2_per_s": 2.6, "isochoric_heat_capacity_MJ_per_m3_K": 2.57, "heat_carriers": {"median_free_path_nm": 21, "median_speed_km_per_s": 3.3, "median_lifetime_ps": 5.4, "percent_of_heat_capacity_that_carries_half_the_heat": 1.4}, "frequency_below_which_heat_is_carried_cm-1": {"50%": 85, "90%": 284}, "percent_of_heat_by_frequency_cm-1": {"0 to 50": 19, "50 to 100": 38, "100 to 150": 18, "150 to 200": 9, "200 to 250": 4, "250 to 300": 2, "300 to 350": 2, "350 to 400": 2, "400 to 450": 1, "over 450": 4}, "percent_of_heat_by_branch": {"1": 18, "2": 29, "3": 25, "4": 3, "5": 4, "6": 2, "7 to 36": 20}, "modes_that_carry_the_most_heat": [{"branch": 3, "at": "q = (1/9, 0, 0)", "equivalent_wavevectors": 2, "frequency_cm-1": 56, "speed_km_per_s": 7.6, "lifetime_ps": 35, "percent_of_heat": 4.7}, {"branch": 3, "at": "q = (0, 0, 1/9)", "equivalent_wavevectors": 2, "frequency_cm-1": 51, "speed_km_per_s": 7.2, "lifetime_ps": 28, "percent_of_heat": 3.2}, {"branch": 3, "at": "q = (0, 1/9, 1/9)", "equivalent_wavevectors": 4, "frequency_cm-1": 64, "speed_km_per_s": 6.4, "lifetime_ps": 11, "percent_of_heat": 1.7}, {"branch": 2, "at": "q = (1/9, 1/9, 0)", "equivalent_wavevectors": 4, "frequency_cm-1": 38, "speed_km_per_s": 3.8, "lifetime_ps": 30, "percent_of_heat": 1.7}, {"branch": 2, "at": "q = (1/9, 0, −1/9)", "equivalent_wavevectors": 2, "frequency_cm-1": 39, "speed_km_per_s": 3.9, "lifetime_ps": 46, "percent_of_heat": 1.5}, {"branch": 3, "at": "q = (1/9, 1/9, 0)", "equivalent_wavevectors": 4, "frequency_cm-1": 67, "speed_km_per_s": 6.5, "lifetime_ps": 8.7, "percent_of_heat": 1.4}, {"branch": 3, "at": "q = (0, 1/9, 0)", "equivalent_wavevectors": 2, "frequency_cm-1": 42, "speed_km_per_s": 6.0, "lifetime_ps": 17, "percent_of_heat": 1.3}, {"branch": 2, "at": "q = (1/9, 1/9, 1/9)", "equivalent_wavevectors": 4, "frequency_cm-1": 49, "speed_km_per_s": 3.8, "lifetime_ps": 28, "percent_of_heat": 1.3}], "heat_capacity_weighted_anharmonic_linewidth_percent_of_frequency": 2.0, "cubic_forces_at_classical_thermal_displacements_percent_of_harmonic": 14, "four_phonon_percent_of_heat_carrying_phonons_scattering": 4, "tunnelling_percent_of_conductivity": 6}, "structure": {"cell": {"a": 5.106, "b": 5.43, "c": 5.313, "beta": 95.66}, "sites": [["Y", "2e", 0, 0.2408, 0.25], ["Nb", "2f", 0.5, 0.7039, 0.25], ["O", "4g", 0.2533, 0.0792, 0.5948], ["O", "4g", 0.2639, 0.4401, 0.9802]], "relaxed_in": "r²SCAN", "starting_structure": "a calculated one from the Alexandria database"}, "ground_state": {"method": "r²SCAN", "program": "dft", "energy_above_hull_meV_per_atom": 0, "magnetic_order": "none"}, "notes_on_the_results": {"notes": ["The direction of the lowest principal value lies along b.", "The conductivity would be 4% higher without four-phonon scattering, and unchanged in the relaxation-time approximation.", "Our own correction for the longest sound waves, which phono3py's mesh samples poorly, gives 12% of the conductivity.", "The grains' walls are taken to scatter every phonon. The conductivity in grains includes 0.40 W/(m K) of tunnelling, which was calculated again with the walls' scattering added to the modes' widths. The values by axis within one grain include tunnelling.", "Tunnelling isn't calculated again for the mean values without four-phonon scattering and with one isotope of each element, but is held at 0.40 W/(m K).", "By the fitted force constants, the lowest optical mode at Γ is 136 cm⁻¹, with 42% of its kinetic energy on Nb, 30% on O (15% on O1 and 15% on O2) and 28% on Y; and the lowest mode of the waves that double the cell, at q = (1/2, 0, 0), is 77 cm⁻¹, moving the atoms mostly along c, with 49% of its kinetic energy on Y, 37% on O (20% on O1 and 17% on O2) and 14% on Nb. A mode can be low because its atoms are heavy, so these shares needn't show which atom is held most loosely.", "A separate calculation of its harmonic spectrum, by frozen waves, found no imaginary mode at its own wavevectors."]}, "run_times": {"this_property": ["Drawing of randomly displaced supercells: 2 s on 4 vCPUs (Intel Xeon).", "r²SCAN single point, 32 runs: from 7 s (48 atoms, 12 k-points) to 16 s (60 atoms, 12 k-points) on 16 vCPUs (AMD EPYC), summing to 6.0 min.", "r²SCAN single point, 90 runs: from 13 s (48 atoms, 4 k-points) to 33 s (36 atoms, 18 k-points) on 4 vCPUs (AMD EPYC), summing to 32 min.", "r²SCAN DFPT permittivity and Born charges with their ground state (12 atoms, 72 k-points, further k-points of its own for the field's response): 7 s on 16 vCPUs (AMD EPYC).", "phono3py and FourPhonon, phonon Boltzmann transport with three-phonon scattering and randomly sampled four-phonon processes, after a fit of force constants to given forces (12 atoms, 729 three-phonon q-points): 6.9 min on 16 vCPUs (AMD EPYC).", "Together these used 5.6 vCPU-hours."]}}